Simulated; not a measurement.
{"formula": "Cs2KTbF6", "space_group": "I4/m", "property": "refractive index and optical absorption", "method": {"name": "r²SCAN by independent particles, moved to HSE06's gap, without excitons, local fields, phonons or spin–orbit coupling", "program": "our DFT code", "known_error": "We have no test with 4f electrons held in the core, and in our tests on 54 other crystals with direct gaps over 1.2 eV, it missed the refractive index measured below the gap by 3% on average."}, "notes": ["The 4f electrons of Tb are held in the core, so every transition from or to them is missing, and the real crystal can absorb light below these onsets.", "The onsets rest on HSE06's gap, which is too narrow in such halides, and leave out excitons, which lower a real edge and so take back part of that error. In our tests on five, that gap lay from 1.5 eV under the measured edge of absorption to 0.3 above it.", "The remaining notes are on the crystal's structure and ground state.", "Tb is calculated as trivalent, with its 4f electrons held in the core, so their moment and levels are left out. Its PAW file is pslibrary's, regenerated with an added f projector that was set by agreement with VASP.", "Tb's filled 4f level can really lie above the anions' bands, and narrow the gap greatly.", "The gap in r²SCAN is usually too narrow, unless a real 4f level lies inside it."], "values": {"refractive_index_at_long_wavelengths": 1.47, "electronic_permittivity": 2.17, "refractive_index_at_589_nm": 1.48, "birefringence_at_long_wavelengths": 0.001, "birefringence_at_589_nm": 0.001, "abbe_number": 88, "onset_of_direct_absorption_at_1_per_μm_eV": 8.78, "onset_above_band_gap_eV": 0.07, "onset_of_direct_absorption_at_10_per_μm_eV": 9.74, "direct_absorption_at_589_nm_per_μm": 0, "efficiency_of_an_ideal_solar_cell_0.5_μm_thick_by_direct_absorption_percent": 0.0}, "structure": {"cell": {"a": 6.652, "c": 9.549}, "sites": [["Cs", "4d", 0, 0.5, 0.25], ["K", "2a", 0, 0, 0], ["Tb", "2b", 0, 0, 0.5], ["F", "4e", 0, 0, 0.2708], ["F", "8h", 0.2306, 0.3118, 0]], "relaxed_in": "r²SCAN", "starting_structure": "a calculated one from the Open Quantum Materials Database"}, "ground_state": {"method": "r²SCAN", "program": "our DFT code", "energy_above_hull_meV_per_atom": 0, "magnetic_order_without_4f_moments": "none"}, "notes_on_the_results": {"notes": ["Every transition is moved up by 1.22 eV, which makes the least direct gap 8.77 eV, as in HSE06. The band gap in HSE06 is 8.71 eV, and without phonons nothing is absorbed between the two.", "The transition across r²SCAN's least direct gap, at Γ, is allowed: its Kane energy 2|p|²/m is 3.94 eV, as a mean over polarisations (3.6 across c and 4.5 along c). That is summed over the 5 transitions within about 0.03 eV of the lowest.", "The polarisations' onsets lie close together: their spread, from where one reaches 1 per μm to where all do, is 0.02 eV.", "Up to 16 eV, the mean ε₂, smoothed by 0.1 eV, has peaks of 4.1 at 10.9 eV, 1.4 at 13.1 eV and 5.4 at 15.0 eV.", "The remaining notes are on the crystal's structure and ground state.", "The crystal's relaxation began in space group P-1 with 10 atoms in the primitive cell, and ended within 0.03 Å of the higher symmetry of space group I4/m."]}, "run_times": {"this_property": ["Our DFT code, HSE06 single point with band energies (10 atoms, 3×3×3 k-mesh, bands at 9 k-points): 77 s on 16 vCPUs (Intel Xeon).", "Our DFT code, r²SCAN single point with independent-particle optics (10 atoms, 108 k-points, 96 bands, k·p interpolation between the k-points): 1.7 min on 4 vCPUs (Intel Xeon).", "Our DFT code, r²SCAN single point with independent-particle optics (10 atoms, 108 k-points, 1 k-point for the optics, 37 empty bands): 38 s on 4 vCPUs (Intel Xeon).", "Together these used 30 vCPU-minutes."]}}